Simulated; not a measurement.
{"formula": "Cs", "space_group": "Fm-3m", "property": "relaxed structure and ground state", "method": {"name": "AM05", "program": "VASP 6.6.1", "in_general": "The crystal is relaxed with density functional theory in VASP, a plane-wave PAW code, using AM05, a GGA functional, with spin. DFT starts from a learned potential's guess (PET-MAD or PET-OMat) where that lies near the starting structure, and from the starting structure too where the guess goes far. A few collinear magnetic orders are tried wherever a moment survives, and the relaxation keeps the starting symmetry unless such an order lowers it. All this is at 0 K, for perfectly ordered crystals, without zero-point energy, spin–orbit coupling, a Hubbard U or long-range dispersion forces. VASP gives the energies, forces and stresses, and our own optimiser moves the atoms and the cell, with the stress corrected for the finite cutoff."}, "values": {"volume_Å3_per_atom": 117.97, "density_g_per_cm3": 1.87, "formation_energy_eV_per_atom": -0.004, "band_gap_eV": 0.0, "magnetic_order": "none"}, "structure": {"cell": {"a": 7.785}, "sites": [["Cs", "4a", 0, 0, 0]], "relaxed_in": "AM05", "starting_structure": "a calculated one from the Materials Project", "before_relaxation": {"space_group": "Fm-3m", "cell": {"a": 7.897}, "sites": [["Cs", "4a", 0, 0, 0]]}}, "notes_on_the_results": {"notes": ["Relaxed Cs: space group Fm-3m, 1 atom in the primitive cell, 117.97 Å³ per atom, 1.87 g/cm³", "Neighbours: Cs has 12 Cs at 5.51 Å [cuboctahedron].", "Formation energy: −0.004 eV per atom, from bcc Cs (space group Im-3m).", "Magnetism: no moments survive from a start with parallel spins.", "Band gap (AM05): none, so it is a metal. The density of states at the Fermi level, averaged over about 0.1 eV, is 1.30 per eV per atom."]}, "run_times": {"this_calculation": ["VASP, AM05 single point (1 atom, 4×4×4 k-mesh, spin-polarised, light settings): 17 s on 16 vCPUs (AMD EPYC).", "The learned potential PET-OMat, finite-difference Hessian to precondition DFT's relaxation, 2 runs (1 atom): 8 to 9 s each on 4 vCPUs (AMD EPYC).", "VASP, AM05 relaxation, 2 runs (1 atom, 3 steps): 38 s (1,024 k-points) and 56 s (432 k-points) on 16 vCPUs (AMD EPYC).", "VASP, AM05 single point with band energies (1 atom, 7×7×7 k-mesh, bands at 45 k-points): 18 s on 16 vCPUs (Intel Xeon).", "Together these used 36 vCPU-minutes."]}}